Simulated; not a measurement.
{"title": "Electromigration barriers: the Al vacancy on Ru2Al3(001)", "crystal": {"formula": "Ru2Al3", "structure": "Os2Al3 type", "space group": "I4/mmm (139)", "r²SCAN conventional cell's edges in Å, and its angles": [3.077, 3.077, 14.286, 90.0, 90.0, 90.0]}, "face": "An ideal cut, bare and relaxed, with no search for a reconstruction or segregation. It has Al outermost. Of this plane's 5 ideal cuts it's the lowest in r²SCAN, at the exact composition. Of the 5 densest lattice planes that were compared, this has the lowest r²SCAN surface energy, as the mean of a cut's two sides. Those cuts are all between whole layers. A face with only part of its top layer wasn't among them, and can be lower.", "method": "Plane-wave PAW DFT, in a periodic slab of 112 atoms, 8.3 Å thick, with its lowest layers held, about 15 Å of vacuum and a dipole correction, at the perfect crystal's lattice at 0 K, with no spin–orbit coupling or zero-point energy. The learned potential PET-MAD proposed the starting structures, and gives none of the values. Structures and vibrations are r²SCAN's, without spin, with 0.25 eV of Gaussian smearing and k-points about 0.26 Å⁻¹ apart. Energies are single points on an interpolated mesh that is twice as fine, extrapolated from 0.15 eV of smearing to none, each with a search for lower electronic and magnetic states at 0.26 Å⁻¹. PBEsol and RPBE take those structures, scaled to their own volumes of the crystal. The smooth cutoff's middle is 450 eV in r²SCAN and 360 eV in the others.", "lab_check": "This method missed its lab check. The main method differed from 11 measured barriers of a metal's own adatom, on faces of Al, Cu, Ir, Rh and W, by 22% on average (9 too high), and gave no value for 1 more. Our limit for passing is 20%. Vacancies, formation energies and compounds' faces are unchecked.", "our_tests": "In r²SCAN, on pure metals, larger slabs moved 47 defects' easiest barriers on average by 5% of their mean size (0.29 eV at most, and 8 by over 10%), their formation energies by 10% (0.22 eV, and 22), and 39 activation energies by 4% (0.28 eV, and 7). Denser k-points moved barriers and activation energies by under 1% on average, and δD's prefactor by up to twofold. Compounds' faces weren't tested so. A search can miss a lower form or route. ", "about": "As this defect travels it carries 1 Al atom the other way. A migration barrier is the highest saddle of the lowest route found on which the defect advances without end, over the lowest form that has the same atoms, which needn't lie on that route. How much it carries depends on its number too, so the activation energy adds its formation energy, with atoms taken from or given to the bulk. That is an effective energy at 300 °C, with the chemical potentials that the bulk's single defects set at the exact composition. δD is its number per area in equilibrium, with its vibrations' entropy, times its diffusion coefficient and an atom's volume, on a terrace with no steps or thermal expansion. Neither δD nor the activation energy is given where it forms for under 0.15 eV in this slab, since a face with so cheap a defect wouldn't stay as it was cut. Rates are from classical harmonic transition-state theory, with the forms in equilibrium with each other, and are poor for barriers under about 0.15 eV. All methods use r²SCAN's vibrations of all the free atoms, in which any mode under 1.0 THz counts as that, but for a saddle's unstable one. Diffusion is that of a walk on the listed hops. A hop with no prefactor of its own takes that of r²SCAN's limiting one, and a form with no vibrations of its own takes the entropy of r²SCAN's lowest. The walk's count of parallel paths can be threefold off. The temperatures stand for a working chip, an accelerated test and the hottest step in making its wiring, at zero pressure. The current's force isn't calculated here. Lengths are in Å, volumes in Å³, charges in e and moments in μB. Bader charges are rough, and are left out where the program found their basins unstable.", "search": {"about": "The potential tried hops of near atoms of either element into an empty site, and of two in a chain where one alone fell back. The defect had to stay within about 5 Å across, with at most three further misplaced atoms or empty sites, and no deeper than 1.6 Å. It sought no saddle over 7 eV. r²SCAN screened the likely hops by single points, and refined the lowest routes by climbing-image elastic bands.", "on the potential": {"forms": 3, "elastic bands": 9}, "in r²SCAN": {"single points": 3, "relaxations": 1, "elastic bands": 1}}, "supercell": [[12.3083, 0.0, 0.0], [0.0, 12.3083, 0.0], [0.0, 0.0, 23.0]], "top layers of the clean face, in r²SCAN": {"Al": {"mean Bader charge": 1.67}, "Ru": {"mean Bader charge": -2.69}}, "forms, with energies over each method's lowest": [{"form": 1, "energy, eV": {"r²SCAN": 0.0, "PBEsol": 0.0, "RPBE": 0.0}, "in r²SCAN": {"parts": [{"part": "Al vacancy", "site's depth under the top": 0.0, "neighbours": {"Ru": "4 at 2.49", "Al": "1 at 2.64, 4 at 3.03"}, "neighbours in the perfect cell": {"Ru": "4 at 2.47", "Al": "1 at 2.72, 4 at 3.08"}, "neighbours' mean Bader charges": {"Ru": -2.39, "Al": 1.65}}], "structure": {"elements, in order": "Al32Ru16Al31Ru32", "positions": [[1.5385, 1.5385, 7.7581], [0.0, 0.0, 9.3615], [1.5385, 4.6156, 7.7581], [0.0, 3.0771, 9.3615], [1.5385, 7.6927, 7.7581], [0.0, 6.1542, 9.3615], [1.5385, 10.7698, 7.7581], [0.0, 9.2312, 9.3615], [4.6156, 1.5385, 7.7581], [3.0771, 0.0, 9.3615], [4.6156, 4.6156, 7.7581], [3.0771, 3.0771, 9.3615], [4.6156, 7.6927, 7.7581], [3.0771, 6.1542, 9.3615], [4.6156, 10.7698, 7.7581], [3.0771, 9.2312, 9.3615], [7.6927, 1.5385, 7.7581], [6.1542, 0.0, 9.3615], [7.6927, 4.6156, 7.7581], [6.1542, 3.0771, 9.3615], [7.6927, 7.6927, 7.7581], [6.1542, 6.1542, 9.3615], [7.6927, 10.7698, 7.7581], [6.1542, 9.2312, 9.3615], [10.7698, 1.5385, 7.7581], [9.2312, 0.0, 9.3615], [10.7698, 4.6156, 7.7581], [9.2312, 3.0771, 9.3615], [10.7698, 7.6927, 7.7581], [9.2312, 6.1542, 9.3615], [10.7698, 10.7698, 7.7581], [9.2312, 9.2312, 9.3615], [0.0, 0.0, 6.5], [0.0, 3.0771, 6.5], [0.0, 6.1542, 6.5], [0.0, 9.2312, 6.5], [3.0771, 0.0, 6.5], [3.0771, 3.0771, 6.5], [3.0771, 6.1542, 6.5], [3.0771, 9.2312, 6.5], [6.1542, 0.0, 6.5], [6.1542, 3.0771, 6.5], [6.1542, 6.1542, 6.5], [6.1542, 9.2312, 6.5], [9.2312, 0.0, 6.5], [9.2312, 3.0771, 6.5], [9.2312, 6.1542, 6.5], [9.2312, 9.2312, 6.5], [-0.0004, 0.0006, 12.1804], [0.0, 3.0811, 12.1063], [0.0005, 3.03, 14.8242], [0.0001, 6.1542, 12.1117], [0.0005, 6.1541, 14.8339], [-0.0002, 9.2265, 12.1058], [-0.0001, 9.2786, 14.8242], [3.0814, 0.0002, 12.1059], [3.0299, -0.0001, 14.824], [3.0551, 3.0551, 12.1214], [3.0414, 3.0418, 14.8206], [3.0772, 6.1543, 12.116], [3.0724, 6.1542, 14.8384], [3.0555, 9.2528, 12.1212], [3.0418, 9.2667, 14.8204], [6.154, 0.0, 12.1116], [6.1542, -0.0006, 14.8338], [6.1542, 3.0773, 12.116], [6.1544, 3.0729, 14.8385], [6.1541, 6.1542, 12.118], [6.1543, 6.1544, 14.832], [6.1538, 9.2312, 12.1159], [6.154, 9.236, 14.8383], [9.2272, -0.0002, 12.1062], [9.2783, -0.0005, 14.8239], [9.2531, 3.0553, 12.1215], [9.2664, 3.0415, 14.821], [9.2311, 6.1544, 12.116], [9.2352, 6.1547, 14.8385], [9.2533, 9.2532, 12.1213], [9.2665, 9.2668, 14.8204], [1.5398, 10.5971], [1.5326, 1.5324, 13.6044], [1.539, 4.617, 10.6105], [1.5343, 4.6229, 13.6493], [1.539, 7.6911, 10.6104], [1.5344, 7.6856, 13.6504], [1.5399, 10.7685, 10.5978], [1.5322, 10.7759, 13.6039], [4.6171, 1.5393, 10.6105], [4.6231, 1.5348, 13.65], [4.6136, 4.6135, 10.6164], [4.6086, 4.6086, 13.6617], [4.6135, 7.6947, 10.6162], [4.6087, 7.6994, 13.6613], [4.6171, 10.7693, 10.6104], [4.6225, 10.774, 13.6501], [7.6914, 1.5392, 10.6107], [7.6857, 1.5343, 13.6501], [7.6949, 4.6135, 10.6164], [7.6999, 4.6088, 13.6615], [7.6948, 7.6948, 10.6163], [7.6995, 7.7001, 13.6611], [7.6911, 10.7692, 10.6104], [7.6853, 10.7738, 13.6494], [10.7682, 10.5972], [10.7759, 1.5324, 13.6048], [10.7691, 4.6171, 10.6108], [10.7737, 4.6229, 13.6508], [10.7691, 7.6913, 10.6104], [10.7739, 7.6855, 13.6498], [10.7684, 10.7684, 10.597], [10.7762, 10.7755, 13.604]]}}}], "hops, with energies likewise": [{"hop": 1, "from form": 1, "to form": 1, "moves": ["Al goes 2.98 Å, from Al's site to Al's site"], "saddle, eV": {"r²SCAN": 1.52, "PBEsol": 1.42, "RPBE": 1.33}, "r²SCAN Vineyard prefactor from form 1, THz": 11.0}], "directions": {"in any direction": {"the hops in one period of r²SCAN's route, each in some orientation and sense": [1], "limiting hop": {"r²SCAN": 1, "PBEsol": 1, "RPBE": 1}, "migration barrier, eV": {"r²SCAN": 1.52, "PBEsol": 1.42, "RPBE": 1.33, "spread": "0.19 eV, or 13% of their mean size"}, "activation energy, with its formation, eV": {"r²SCAN": 3.38, "PBEsol": 3.22, "RPBE": 2.87, "spread": "0.51 eV, or 16% of their mean size"}, "rates": {"r²SCAN unstable mode, i THz": 3.6, "r²SCAN Vineyard prefactor from form 1, in the fixed cell, THz": 11.0, "log10 of the passages over one such saddle each way, per second, over the number of defects in the lowest form": {"100 °C": {"r²SCAN": -7.5, "PBEsol": -6.2, "RPBE": -4.9, "spread": 2.6}, "300 °C": {"r²SCAN": -0.3, "PBEsol": 0.5, "RPBE": 1.4, "spread": 1.7}, "400 °C": {"r²SCAN": 1.7, "PBEsol": 2.4, "RPBE": 3.1, "spread": 1.4}}}, "log10 of the defect's own diffusion coefficient at 300 °C, in cm²/s": {"r²SCAN": -15.3, "PBEsol": -14.5, "RPBE": -13.7}, "log10 of δD, in cm³/s": {"100 °C": {"r²SCAN": -54.9, "PBEsol": -52.8, "RPBE": -48.0, "spread": 6.9}, "300 °C": {"r²SCAN": -38.9, "PBEsol": -37.7, "RPBE": -34.5, "spread": 4.4}, "400 °C": {"r²SCAN": -34.5, "PBEsol": -33.5, "RPBE": -30.8, "spread": 3.7}}, "limiting saddle, in r²SCAN": {"moving atoms": [{"element": "Al", "off the straight line": 0.46, "neighbours": {"Ru": "2 at 2.34"}, "Bader charge": 1.21}], "structure": {"elements, in order": "Al32Ru16Al31Ru32", "positions": [[1.5385, 1.5385, 7.7581], [0.0, 0.0, 9.3615], [1.5385, 4.6156, 7.7581], [0.0, 3.0771, 9.3615], [1.5385, 7.6927, 7.7581], [0.0, 6.1542, 9.3615], [1.5385, 10.7698, 7.7581], [0.0, 9.2312, 9.3615], [4.6156, 1.5385, 7.7581], [3.0771, 0.0, 9.3615], [4.6156, 4.6156, 7.7581], [3.0771, 3.0771, 9.3615], [4.6156, 7.6927, 7.7581], [3.0771, 6.1542, 9.3615], [4.6156, 10.7698, 7.7581], [3.0771, 9.2312, 9.3615], [7.6927, 1.5385, 7.7581], [6.1542, 0.0, 9.3615], [7.6927, 4.6156, 7.7581], [6.1542, 3.0771, 9.3615], [7.6927, 7.6927, 7.7581], [6.1542, 6.1542, 9.3615], [7.6927, 10.7698, 7.7581], [6.1542, 9.2312, 9.3615], [10.7698, 1.5385, 7.7581], [9.2312, 0.0, 9.3615], [10.7698, 4.6156, 7.7581], [9.2312, 3.0771, 9.3615], [10.7698, 7.6927, 7.7581], [9.2312, 6.1542, 9.3615], [10.7698, 10.7698, 7.7581], [9.2312, 9.2312, 9.3615], [0.0, 0.0, 6.5], [0.0, 3.0771, 6.5], [0.0, 6.1542, 6.5], [0.0, 9.2312, 6.5], [3.0771, 0.0, 6.5], [3.0771, 3.0771, 6.5], [3.0771, 6.1542, 6.5], [3.0771, 9.2312, 6.5], [6.1542, 0.0, 6.5], [6.1542, 3.0771, 6.5], [6.1542, 6.1542, 6.5], [6.1542, 9.2312, 6.5], [9.2312, 0.0, 6.5], [9.2312, 3.0771, 6.5], [9.2312, 6.1542, 6.5], [9.2312, 9.2312, 6.5], [-0.0136, 0.0, 12.1785], [0.0107, 3.0871, 12.1035], [0.0184, 3.0421, 14.8088], [-0.0034, 6.1542, 12.1178], [-0.0031, 6.1542, 14.8396], [0.0107, 9.2212, 12.1035], [0.0185, 9.2663, 14.8088], [3.0879, 0.0, 12.1048], [3.0377, 0.0, 14.8254], [3.0625, 3.056, 12.1217], [3.0494, 3.0377, 14.8234], [3.0876, 6.1542, 12.1179], [3.0891, 6.1542, 14.839], [3.0625, 9.2523, 12.1217], [3.0494, 9.2706, 14.8234], [6.1434, 0.0, 12.1048], [6.1935, 0.0, 14.8254], [6.1687, 3.056, 12.1217], [6.1819, 3.0377, 14.8234], [6.1436, 6.1542, 12.1179], [6.1421, 6.1542, 14.839], [6.1687, 9.2523, 12.1217], [6.1818, 9.2706, 14.8234], [9.2447, 0.0, 12.1784], [10.7698, 0.0001, 15.2795], [9.2205, 3.0872, 12.1035], [9.2127, 3.0421, 14.8088], [9.2346, 6.1542, 12.1178], [9.2343, 6.1542, 14.8396], [9.2205, 9.2212, 12.1035], [9.2127, 9.2662, 14.8088], [1.5393, 1.5389, 10.597], [1.5448, 1.5313, 13.5988], [1.5397, 4.6181, 10.6126], [1.5419, 4.6267, 13.6547], [1.5397, 7.6903, 10.6126], [1.5419, 7.6817, 13.6547], [1.5393, 10.7694, 10.597], [1.5448, 10.777, 13.5987], [4.6156, 1.5402, 10.6064], [4.6156, 1.53, 13.645], [4.6156, 4.6114, 10.6165], [4.6156, 4.5994, 13.6664], [4.6156, 7.6969, 10.6165], [4.6156, 7.709, 13.6664], [4.6156, 10.7681, 10.6064], [4.6156, 10.7783, 13.645], [7.6919, 1.5389, 10.597], [7.6864, 1.5313, 13.5988], [7.6915, 4.6181, 10.6126], [7.6893, 4.6267, 13.6546], [7.6915, 7.6903, 10.6126], [7.6893, 7.6816, 13.6547], [7.6919, 10.7694, 10.597], [7.6864, 10.777, 13.5988], [10.7698, 1.5346, 10.6065], [10.7697, 1.5983, 13.5759], [10.7698, 4.6184, 10.6113], [10.7698, 4.6218, 13.6631], [10.7698, 7.6899, 10.6113], [10.7698, 7.6865, 13.663], [10.7698, 10.7737, 10.6065], [10.7697, 10.7101, 13.576]]}}}}, "for reference, copper's vacancy on (111), calculated alike": {"migration barrier, eV": {"r²SCAN": 0.74, "PBEsol": 0.75, "RPBE": 0.63}, "activation energy, with its formation, eV": {"r²SCAN": 1.61, "PBEsol": 1.68, "RPBE": 1.35}}, "doubts": ["Some of these results are doubtful; see the notes after them."], "notes_on_the_results": {"doubts": ["Among the single defects, which set the chemical potentials: The search found other magnetic states, lower by up to 0.53 eV in r²SCAN, 0.19 eV in PBEsol and 0.26 eV in RPBE. Their energies are used, but their structures weren't relaxed again. r²SCAN tends to overstate metals' magnetism."]}, "run_times": ["r²SCAN relaxation of the crystal, and its stresses in each functional, in the DFT code (5 atoms): 140 s on 16 vCPUs (AMD EPYC).", "r²SCAN relaxation of the clean face in the DFT code (7 atoms): 10 s on 16 vCPUs (AMD EPYC).", "r²SCAN relaxation (112 atoms): 21 s on 16 vCPUs (AMD EPYC).", "r²SCAN single point, with a search for lower electronic states, in the DFT code (112 atoms): 1,767 s on 16 vCPUs (AMD EPYC).", "PBEsol single point, with a search for lower electronic states, in the DFT code (112 atoms): 242 s on 16 vCPUs (AMD EPYC).", "RPBE single point, with a search for lower electronic states, in the DFT code (112 atoms): 283 s on 16 vCPUs (AMD EPYC).", "r²SCAN vibrations in the DFT code, 3 runs (111 to 112 atoms): 16 to 104 s each on one H200.", "search for forms and paths on a learned potential (111 atoms): 243 s on 16 vCPUs (Intel Xeon).", "r²SCAN single points on proposed structures in the DFT code (111 atoms): 91 s on 16 vCPUs (AMD EPYC).", "r²SCAN relaxation (111 atoms): 15 s on one H200.", "r²SCAN climbing-image elastic band in the DFT code (111 atoms): 26 s on one H200.", "r²SCAN single point, with a search for lower electronic states, in the DFT code, 2 runs (111 atoms): 50 to 53 s each on one H200.", "PBEsol single point, with a search for lower electronic states, in the DFT code, 2 runs (111 atoms): 19 to 31 s each on one H200.", "RPBE single point, with a search for lower electronic states, in the DFT code, 2 runs (111 atoms): 21 to 24 s each on one H200."]}